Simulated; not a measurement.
{"formula": "LaAg2Sb2", "space_group": "Cmcm", "property": "optical response and colour of a metal", "method": {"name": "r²SCAN+rVV10", "program": "dft", "known_error": "In our tests on 21 metals, its reflectance near 633 nm missed the measured one by 4 percentage points in the median, but by 19 to 28 in copper, TiN and AuAl₂, and in an earlier test by 38 in VN."}, "notes": ["The spectrum is that of independent particles, without local fields or spin–orbit coupling. The free electrons' damping isn't calculated, but taken as 0.1 eV. The transitions between bands are smeared by 0.1 eV, and their lifetimes, which would smooth peaks and dips, are left out.", "A reflectance is a flat surface's at normal incidence, and the colour is that of its mirror reflection in daylight. They and ε are means over polarisations. The film is free-standing and has that mean ε, and the sunlight is AM1.5G. The sphere is far smaller than the wavelength, and a value for a range is a mean over photon energy.", "r²SCAN+rVV10 puts the filled d bands of Ag too high, so any transitions from them begin too low, in a true metal by some tenths of an eV. r²SCAN+rVV10 misplaces the f levels of La, so the transitions from or to them are unreliable.", "The lowest plasmon is taken as the first energy at which ε₁ rises through zero with an ε₂ under 2, or under 5 if that zero is sharp. The strongest peak of energy loss can lie far higher. Over 8 eV ε₁ often grazes zero, so the plasmon can be many eV wide, and another zero could have counted. Its energy hasn't been tested against measurement."], "values": {"unscreened_plasma_energy_of_free_electrons_eV": 4.18, "least_unscreened_plasma_energy_over_polarisations_eV": 2.15, "polarisation_of_plasmon_and_onset": "along c", "lowest_plasmon_eV": 12.47, "interband_onset_eV": null, "reflectance_percent": {"450 nm": 49, "550 nm": 47, "633 nm": 49, "650 nm": 49}, "permittivity_at_633_nm": {"ε1": 2.9, "ε2": 17}, "interband_ε2": {"0.5 eV": 40, "0.75 eV": 23, "1 eV": 20, "1.25 eV": 17, "1.5 eV": 16, "2 eV": 17, "3 eV": 14, "5 eV": 7.3}, "colour_CIELAB": {"L*": 74, "a*": 2, "b*": -1, "C*": 3}, "sunlight_absorbed_by_an_opaque_piece_percent": 46, "daylight_through_a_10_nm_film_percent": 28, "width_of_hyperbolic_range_eV": 0.15, "absorption_of_a_small_sphere_in_water_um2_per_um3": {"400 to 700 nm": 15, "700 to 1350 nm": 7.1}, "mean_interband_ε2_from_800_to_2500_nm": 21}, "structure": {"cell": {"a": 4.439, "b": 25.061, "c": 4.412}, "sites": [["La", "4c", 0, 0.1485, 0.25], ["Ag", "4c", 0, 0.5358, 0.25], ["Ag", "4c", 0, 0.9636, 0.25], ["Sb", "4c", 0, 0.3924, 0.25], ["Sb", "4c", 0, 0.7502, 0.25]], "relaxed_in": "r²SCAN+rVV10", "starting_structure": "a calculated one from the Alexandria database"}, "ground_state": {"method": "r²SCAN+rVV10", "program": "dft", "energy_above_hull_meV_per_atom": 39, "magnetic_order": "none"}, "notes_on_the_results": {"notes": ["The free electrons' plasma energy is 4.18 eV (4.6 along a, 2.2 along b and 5.1 along c). The plasmon is given for light polarised along c, where the crystal conducts best. That polarisation's ε₁ first rises through zero at 1.64 eV, but with an ε₂ of 13 that is too damped to count as a plasmon. The lowest zero that is sharp, or has little loss, is the plasmon at 12.47 eV.", "For light polarised along c, the ε₂ of the transitions between bands is already over 1 at 0.3 eV, the lowest energy that is looked at, so no onset is given. A clear window, in which it stays under 1 just above the plasmon, is looked for only where the plasmon lies under 5 eV.", "At 633 nm, depending on the polarisation, it reflects 51% along a, 50% along b and 46% along c, a contrast of 5 points.", "The absorption of a small sphere of it in water has no strong, clear peak between 0.5 and 5 eV, but rises to 73 μm² per μm³ by 5 eV. The sphere's plasmon needs ε₁ near −3.5 and a small ε₂.", "From 0.71 eV to 0.86 eV the crystal is hyperbolic: ε₁ is negative for one polarisation and positive for another, and in both larger in size than ε₂. The loss matters least at 0.76 eV, where ε is −36 + 29i along a, 19 + 18i along b and −42 + 32i along c. Its lower end is set by the positive ε₁, and just beyond it ε is 17 + 17i along b. Its upper end is set by the positive ε₁, and just beyond it ε is 20 + 20i along b."]}, "run_times": {"this_property": ["r²SCAN+rVV10 single point with independent-particle optics (10 atoms, 240 k-points, 173 bands, k·p interpolation between the k-points): 4.4 min on 4 vCPUs (AMD EPYC)."]}}